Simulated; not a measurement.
{"formula": "VO2", "space_group": "P4_2/mnm", "property": "magnetic ground state among collinear orders", "method": {"name": "r²SCAN+U (U = 1 eV on V)", "program": "dft", "known_error": "On oxides and halides with a U in our tests, it told rightly whether a magnet has a net moment or is an antiferromagnet in 158 of 184, missed measured ordered moments by 0.3 μB on average, and gave an order to 10 of 11 that really have none. Its competing phases and elements may have used any of our builds. Put on one zero, their energies agreed within 0.13 meV per atom in nine of ten, but about one magnetic run in fifty ended in another state."}, "notes": ["The moments are spins alone, and a site's is that within a sphere whose radius is about 0.4 of its atom's shortest bond.", "A measured crystal that otherwise matches it is reported with a distortion to a lower symmetry, which the calculated one lacks.", "A U can give moments to a compound with one d electron that really has none, as it does the metal SrVO₃, and VO₂, whose ions really pair."], "caution": "Some of these results are doubtful; see the notes after them.", "structure": {"cell": {"a": 4.448, "c": 2.997}, "sites": [["V", "2a", 0, 0, 0], ["O", "4f", 0.2985, 0.2985, 0]], "relaxed_in": "r²SCAN+U (U = 1 eV on V)", "starting_structure": "a calculated one from the Alexandria database"}, "values": {"magnetic_order": "ferromagnetic", "kind_of_order_is_decided_in_this_method": false, "net_moment_μB_per_formula_unit": 1.0, "magnetisation_T": 0.39, "site_moments_μB": {"V": 0.82, "O": -0.05}, "list_of_orders_from_another_structure_or_filling": [{"order": "parallel spins", "energy_meV_per_magnetic_atom": 0}, {"order": "spins opposed in all of the V–V pairs at 2.87 Å, half at 3.51 Å and half at 4.53 Å", "energy_meV_per_magnetic_atom": 0.6}, {"order": "spins opposed in all of the V–V pairs at 2.87 Å, half at 3.51 Å and none at 4.53 Å", "energy_meV_per_magnetic_atom": 2.4}, {"order": "spins opposed in half of the V–V pairs at 2.87 Å, 1/4 at 3.51 Å and 1/4 at 4.53 Å", "energy_meV_per_magnetic_atom": 2.6}]}, "measured": ["Measurements find no magnetic order, down to 10 K, by magnetic susceptibility, on a polycrystal, for the crystal whose published structure has space group P2_1/c (Zhang et al., Scientific Reports, 2018)."], "ground_state": {"method": "r²SCAN+U", "program": "dft", "energy_above_hull_meV_per_atom": 9}, "notes_on_the_results": {"notes": ["By their coarse meshes of k-points, the list's energies can be several meV off.", "The runs in the list of orders had another structure, spin state or filling of the orbitals than the ground state, so their energies don't measure the coupling of its spins.", "The crystal's relaxation began in space group Imma with 12 atoms in the primitive cell, and ended within 0.03 Å of the higher symmetry of space group P4_2/mnm.", "The crystal lies 9 meV per atom above another structure of this formula, one from our own calculations in space group P2_1/c.", "The magnetic order is undecided, since the lowest states are too close to rank with confidence. One of them has opposed spins and no net moment, and the values are for another.", "This is the lowest state found from 17 collinear starts. The list's distances and energies, per V, are from rougher runs with fewer k-points, on the structure to which parallel spins first relaxed. With the two compared states relaxed and with the full k-points, the best other state (spins opposed in half of the pairs at 2.87 Å, 1/4 at 3.51 Å and 1/4 at 4.53 Å) lies 0.4 meV per V higher. The best other state turns over less often than the simplest orders do, as with two layers up and two down, or unevenly, as with one spin in four. Against parallel spins, the lowest of the simplest lies at +15.0 meV per V with the full k-points. The gap depends on the order: in r²SCAN+U and on the same k-points, another state, with opposed spins and no net moment, has a gap that is 0.41 eV wider. The list leaves out further states, from +3.7 up. In the list, the state at 0 is a metal.", "Parallel spins gain 64 meV per V by a distortion that changes the crystal's symmetry, to which an opposed order led, and the comparison allows for that.", "A distortion to a lower symmetry strains the crystal by up to 0.3% and shifts atoms by up to 0.08 Å, which is averaged out in the structure that is given. Before that averaging, V has 6 O at 1.80 to 2.03 Å.", "The electrons with a U may settle in several states, and this is the lowest that a search found in this cell. A run that starts from free atoms' orbitals, with high parallel spins, ends instead in another insulating state. Before DFT's relaxation, which may have begun from a structure that a learned potential had relaxed, that lies 3 meV per atom above the lowest state that a search of the orbitals finds."]}}